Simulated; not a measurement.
{"formula": "Tl2SrNpS4", "space_group": "P2/m", "property": "effective masses", "method": {"name": "r²SCAN+rVV10 without spin–orbit coupling or phonons, as the bare bands' conductivity masses, averaged over each edge's carriers at 300 K", "program": "The DFT code and BoltzTraP2 26.3.1", "known_error": "We have no test on magnets or on bands as narrow as its electrons', whose masses depend strongly on the functional, and whose real carriers often hop as small polarons."}, "notes": ["A carrier's mass is the harmonic mean over directions.", "The distance to the next band is the least at one k-point, among the states within 0.1 eV of the edge.", "The moments are held in their order, which a real crystal may have lost at 300 K. Another order, even of nearly the same energy, can halve or double a heavy mass.", "Values are capped at 50 mₑ. A heavier mass is only rough, and the interpolation's noise can make it far too light.", "In reality an actinide's 5f bands are much changed by spin–orbit coupling and by correlation, which are left out, so the figures for any edge that is made of them are only a rough guide.", "The remaining notes are on the crystal's structure and ground state.", "A partly filled 5f shell has several states in r²SCAN, and a calculation can end in one that is up to 0.1 eV per atom above the lowest, with another gap and another ranking of the magnetic orders.", "The ground state's moments on neptunium are the spins alone, without the orbital moments that spin–orbit coupling brings. The real moments on neptunium, and their order, may be quite different, or they may vanish.", "r²SCAN puts the filled 5f levels of neptunium too high and the empty ones too low, so the real gap may be much wider than r²SCAN's.", "r²SCAN+rVV10 can choose the wrong magnetic order, or give one to a crystal that really has none."], "caution": "Some of these results are doubtful; see the notes after them.", "structure": {"cell": {"a": 7.21, "b": 4.143, "c": 7.751, "beta": 107.84}, "sites": [["Tl", "1a", 0, 0, 0], ["Tl", "1e", 0.5, 0.5, 0], ["Sr", "1f", 0, 0.5, 0.5], ["Np", "1g", 0.5, 0, 0.5], ["S", "2m", 0.2654, 0, 0.7061], ["S", "2n", 0.2863, 0.5, 0.2972]], "relaxed_in": "r²SCAN+rVV10", "starting_structure": "a calculated one from the Alexandria database"}, "values": {"electron_mass_mₑ": 3.7, "electron_masses_by_direction_mₑ": {"along a": 2.4, "along b": 2.6, "normal to the ab plane": "over 50"}, "electron_density_of_states_mass_mₑ": 3.3, "effective_density_of_conduction_states_at_300_K_per_cm3": 1.5e+20, "distance_to_the_next_conduction_band_of_its_spin_eV": 0.0, "hole_mass_mₑ": 0.58, "hole_masses_by_direction_mₑ": {"at 6° from the normal to the ab plane": 0.37, "along b": 0.64, "at 6° from a": 1.1}, "hole_density_of_states_mass_mₑ": 0.61, "effective_density_of_valence_states_at_300_K_per_cm3": 1.2e+19, "distance_to_the_next_valence_band_of_its_spin_eV": 0.36}, "ground_state": {"method": "r²SCAN+rVV10", "program": "dft", "energy_above_hull_meV_per_atom": 34, "magnetic_order": "antiferromagnetic"}, "notes_on_the_results": {"notes": ["Electrons: 2.40 mₑ along a, 2.59 along b and 80 normal to the ab plane, with a harmonic mean of 3.68. Their density-of-states mass, with all bands and valleys, is 3.26 mₑ. At the edge's own wavevector, the next band of its spin lies 0.06 eV higher. Among the states within 0.1 eV of the edge, that vertical distance falls to zero.", "The gap of these bands, 0.68 eV, is well under HSE06's, 1.36, so their edges may be other states than the real ones, or have other shapes.", "The magnetic cell is twice as large as the crystal's primitive cell. That folds the bands, so the next band can be the same one, brought from another wavevector."]}, "run_times": {"this_property": ["r²SCAN+rVV10 single point with band energies, 6 runs (16 atoms, 100 k-points, spin-polarised): from 81 s (bands at 275 k-points) to 4.4 min (bands at 65 k-points) on 16 vCPUs, summing to 17 min.", "BoltzTraP2, band interpolation and Boltzmann transport (16 atoms, 10 bands, 596 irreducible k-points): 19 s on 4 vCPUs (AMD EPYC).", "Together these used 4.7 vCPU-hours."]}}